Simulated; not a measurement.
{"series": "CHCCHCHCHO* + O* → CHCCHCHCO* + OH*, on the clean faces of conductors", "what_changes": "the face", "about": "These values are gathered from the members' own records, and the series may have further members that aren't given here. A pair of members is compared in the methods that have both. The methods disagree on it if two put it in opposite orders, each by more than any stated margin, and it's otherwise too close to tell if one is within that margin. Signs are counted likewise. A percentage is null where the mean size is within the margin. Agreement between methods doesn't show that they're right.", "quantities": [{"quantity": "the reaction's energy, in eV", "methods_and_checks": ["Plane-wave PAW DFT. rev-vdW-DF2 made the structures and vibrations, from starts that learned potentials proposed, and r²SCAN+rVV10, optB88-vdW and RPBE are single points on those structures. optB88-vdW is close kin to rev-vdW-DF2, so their agreement shows little, and RPBE has no dispersion, so it binds large fragments too weakly. A star marks what is adsorbed. Each fragment is alone in its cell on a clean face, where a film that grows is crowded and rough. Energies are electronic, with no zero-point energy unless they say so. Against 9 binding energies of H, O and small molecules on Ru, Rh and Ir, derived from measurements, the mean absolute error was 0.33 eV (29% of the mean size) in rev-vdW-DF2, 0.49 (43%) in r²SCAN+rVV10, 0.33 (29%) in optB88-vdW and 0.29 (25%) in RPBE. In rev-vdW-DF2, all of them were too strong. RPBE's error is mostly that of NH₃ and two alkanes, which it binds too weakly or not at all. In rev-vdW-DF2, 7 differences between them of over 0.2 eV (0.61 on average) were 25% off, and 100% had the right sign. So rev-vdW-DF2 missed our pass mark (0.2 eV and 25%, with differences under 50% off and 85% right in sign). Trends between faces are barely tested. No measured case had a halogen, a precursor or a large ligand, or was on Mo or a compound."], "members": [{"member": "Mo(110)", "rev-vdW-DF2": 0.49, "r²SCAN+rVV10": 0.49, "optB88-vdW": 0.49, "RPBE": 0.5}, {"member": "Pt(111)", "rev-vdW-DF2": -0.69, "r²SCAN+rVV10": -0.64, "optB88-vdW": -0.66, "RPBE": -0.92}], "agreement": {"margin": 0.05, "all methods but RPBE": {"on_each_member's_sign": {"agree": 2, "disagree": 0}, "on_each_pair's_order": {"agree": 1, "disagree": 0}}, "all methods": {"on_each_member's_sign": {"agree": 2, "disagree": 0}, "on_each_pair's_order": {"agree": 1, "disagree": 0}}, "r²SCAN+rVV10 against rev-vdW-DF2": {"on_each_member's_sign": {"agree": 2, "disagree": 0}, "on_each_pair's_order": {"agree": 1, "disagree": 0}, "mean_difference": 0.025, "mean_absolute_difference_as_percent_of_the_mean_size": 4.2, "mean_absolute_difference_in_changes_between_members_as_percent_of_their_mean_size": 4.2}, "optB88-vdW against rev-vdW-DF2": {"on_each_member's_sign": {"agree": 2, "disagree": 0}, "on_each_pair's_order": {"agree": 1, "disagree": 0}, "mean_difference": 0.015, "mean_absolute_difference_as_percent_of_the_mean_size": 2.5, "mean_absolute_difference_in_changes_between_members_as_percent_of_their_mean_size": 2.5}, "RPBE against rev-vdW-DF2": {"on_each_member's_sign": {"agree": 2, "disagree": 0}, "on_each_pair's_order": {"agree": 1, "disagree": 0}, "mean_difference": -0.11, "mean_absolute_difference_as_percent_of_the_mean_size": 20.3, "mean_absolute_difference_in_changes_between_members_as_percent_of_their_mean_size": 20.3}}}, {"quantity": "the barrier, as the rise from the reactants to the highest of them, the top and the products, in eV", "methods_and_checks": ["Plane-wave PAW DFT. rev-vdW-DF2 made the structures and vibrations, from starts that learned potentials proposed, and r²SCAN+rVV10, optB88-vdW and RPBE are single points on those structures. optB88-vdW is close kin to rev-vdW-DF2, so their agreement shows little, and RPBE has no dispersion, so it binds large fragments too weakly. A star marks what is adsorbed. Each fragment is alone in its cell on a clean face, where a film that grows is crowded and rough. Energies are electronic, with no zero-point energy unless they say so. Against 15 barriers of small molecules on Ru, Rh, Ir and NiAl, derived from measurements (three are those of functionals that match molecular beams, one of them RPBE), the mean absolute error was 0.41 eV (46% of the mean size) in rev-vdW-DF2, 0.50 (55%) in r²SCAN+rVV10, 0.35 (39%) in optB88-vdW and 0.16 (18%) in RPBE. On average rev-vdW-DF2 put the 7 from the gas 0.56 eV (77%) too low, the 5 splittings on the surface 0.29 eV (31%) too low and the 3 recombinations 0.28 eV (22%) too high. In rev-vdW-DF2, 29 differences between them of over 0.2 eV (0.87 on average) were 58% off, and 86% had the right sign. So rev-vdW-DF2 missed our pass mark (0.2 eV and 25%, with differences under 50% off and 85% right in sign). RPBE met it. Trends between faces are barely tested. No measured case had a halogen, a precursor or a large ligand, or was on Mo or a silicide."], "members": [{"member": "Mo(110)", "rev-vdW-DF2": 1.42, "r²SCAN+rVV10": 1.51, "optB88-vdW": 1.47, "RPBE": 1.45}, {"member": "Pt(111)", "rev-vdW-DF2": 1.37, "r²SCAN+rVV10": 1.65, "optB88-vdW": 1.37, "RPBE": 1.15}], "agreement": {"margin": 0.05, "all methods but RPBE": {"on_each_member's_sign": {"agree": 2, "disagree": 0}, "on_each_pair's_order": {"agree": 0, "disagree": 1}}, "all methods": {"on_each_member's_sign": {"agree": 2, "disagree": 0}, "on_each_pair's_order": {"agree": 0, "disagree": 1}}, "r²SCAN+rVV10 against rev-vdW-DF2": {"on_each_member's_sign": {"agree": 2, "disagree": 0}, "on_each_pair's_order": {"agree": 0, "disagree": 0, "too_close_to_tell": 1}, "mean_difference": 0.185, "mean_absolute_difference_as_percent_of_the_mean_size": 13.3, "mean_absolute_difference_in_changes_between_members_as_percent_of_their_mean_size": null}, "optB88-vdW against rev-vdW-DF2": {"on_each_member's_sign": {"agree": 2, "disagree": 0}, "on_each_pair's_order": {"agree": 0, "disagree": 0, "too_close_to_tell": 1}, "mean_difference": 0.025, "mean_absolute_difference_as_percent_of_the_mean_size": 1.8, "mean_absolute_difference_in_changes_between_members_as_percent_of_their_mean_size": null}, "RPBE against rev-vdW-DF2": {"on_each_member's_sign": {"agree": 2, "disagree": 0}, "on_each_pair's_order": {"agree": 0, "disagree": 0, "too_close_to_tell": 1}, "mean_difference": -0.095, "mean_absolute_difference_as_percent_of_the_mean_size": 9.0, "mean_absolute_difference_in_changes_between_members_as_percent_of_their_mean_size": null}}}]}